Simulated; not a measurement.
{"formula": "Li4UO5", "space_group": "I4/m", "property": "refractive index and optical absorption", "method": {"name": "r²SCAN with spin–orbit coupling, by independent particles, with the shift that would give HSE06's gap without the coupling, and without excitons, local fields or phonons", "program": "dft", "known_error": "In our tests it missed 15 measured gaps of compounds of Tl, Pb or Bi by 0.4 eV on average, mostly too low, and eight refractive indices were 4% too high."}, "notes": ["Each transition is smeared by 0.1 eV, which limits how well an onset is placed.", "The remaining notes are on the crystal's structure and ground state.", "Where empty 5f levels set the gap, that in r²SCAN can be far narrower than a hybrid functional's, and we haven't tested it against measurement.", "With spin–orbit coupling a gap in r²SCAN is usually too narrow, so it needn't be nearer the real one than the gap without."], "caution": "Some of these results are doubtful; see the notes after them.", "structure": {"cell": {"a": 6.689, "c": 4.44}, "sites": [["Li", "8h", 0.1854, 0.4191, 0], ["U", "2a", 0, 0, 0], ["O", "2b", 0, 0, 0.5], ["O", "8h", 0.0868, 0.7112, 0]], "relaxed_in": "r²SCAN", "starting_structure": "a calculated one from the Materials Project"}, "values": {"refractive_index_at_long_wavelengths": 1.95, "electronic_permittivity": 3.8, "refractive_index_at_589_nm": 1.99, "refractive_index_at_589_nm_by_polarisation": {"across c": 2.02, "along c": 1.93}, "birefringence_at_long_wavelengths": 0.086, "birefringence_at_589_nm": 0.087, "abbe_number": 30, "onset_of_direct_absorption_at_1_per_μm_eV": 3.85, "onset_above_band_gap_eV": 0.23, "onset_of_direct_absorption_at_10_per_μm_eV": 4.89, "direct_absorption_at_589_nm_per_μm": 0, "efficiency_of_an_ideal_solar_cell_0.5_μm_thick_by_direct_absorption_percent": 0.2}, "ground_state": {"method": "r²SCAN", "program": "dft", "energy_above_hull_meV_per_atom": 0, "magnetic_order": "none"}, "notes_on_the_results": {"notes": ["Every transition is moved up by 1.72 eV, which without the coupling would make the least direct gap 4.10 eV, as in HSE06. The coupling narrows r²SCAN's least direct gap by 0.38 eV, to 2.01 eV, which the shift makes 3.73 eV. It narrows r²SCAN's band gap by 0.41 eV, and the same change turns the 4.04 eV in HSE06 into 3.62 eV.", "The polarisations' onsets lie close together: their spread, from where one reaches 1 per μm to where all do, is 0.05 eV.", "Up to 11 eV, the mean ε₂, smoothed, has peaks of 0.32 at 4.1 eV, 3.0 at 6.6 eV and 5.7 at 8.9 eV.", "Without the coupling, by the same functional and shift, absorption would reach 1 per μm at 4.28 eV, which is 0.24 eV above its band gap of 4.04 eV; the spread between polarisations would be 0.27 eV; the index at 589 nm would be 2.00; the Abbe number would be 31.0; a film's efficiency would be 0.0%.", "With an empty 5f shell, the real absorption can begin far under HSE06's gap. UO₃'s begins about 1 eV under it (Wei et al., Chem. Sci. 16, 6744, 2025), and uranyl salts absorb from 2.5 eV (Skrodzki et al., Sci. Rep. 8, 11629, 2018), though our HSE06 gives UO₂F₂ a gap of 5.0 eV. r²SCAN misplaces the f levels of uranium, so the transitions from or to them are unreliable.", "The remaining notes are on the crystal's structure and ground state.", "Learned potentials relaxed some other structures of this formula and put them higher, and DFT didn't calculate them, so one may still be lower."]}, "run_times": {"this_property": ["r²SCAN single point (10 atoms, 96 k-points): 4 s on 4 vCPUs (AMD EPYC).", "HSE06 single point with band energies (10 atoms, 5×5×5 k-mesh, bands at 6 k-points): 40 s on 16 vCPUs (AMD EPYC).", "r²SCAN+SOC single point with band energies (10 atoms, 96 k-points, with a search for the band edges over many further k-points): 35 s on 16 vCPUs (AMD EPYC).", "r²SCAN+SOC single point with independent-particle optics (10 atoms, 6×6×6 k-mesh, 30×30×30 k-mesh for the optics, 74 empty bands): 24 min on 32 vCPUs (AMD EPYC).", "r²SCAN single point with independent-particle optics (10 atoms, 6×6×6 k-mesh, 30×30×30 k-mesh for the optics, 37 empty bands): 3.1 min on 16 vCPUs (AMD EPYC).", "r²SCAN single point with independent-particle optics (10 atoms, 180 k-points, 37 empty bands): 1.8 min on 4 vCPUs (AMD EPYC).", "Together these used 14 vCPU-hours."]}}